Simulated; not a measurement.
{"formula": "Cu2HgO4", "space_group": "I4_1/a", "property": "point defect", "of": {"defect": "interstitial H"}, "method": {"name": "DD-RSH-CAM supercell at one k-point, with the atoms held where r²SCAN left them after a search in PBEsol, and corrected for its size", "program": "VASP 6.6.1, with our DFT code for the band gap and the permittivities, and pydefect 0.10.1 for the correction", "known_error": "Hydrogen's levels were 0.13 eV from measured ones on average in eight semiconductors."}, "notes": ["Those differ slightly, which adds to the error of any difference between the runs, and can by itself fail a check.", "Charges from +1 to −1 were calculated, in a supercell of 84 atoms whose images lie 10.2 Å apart. There, at one mean-value k-point, away from Γ, VASP relaxed nine defect structures with PBEsol, and then, with r²SCAN, the best at each charge that the defect held. A relaxation stops, often at its first step in the second functional, once it is predicted to gain under 4 meV more in the first or 8 meV in the second, and that gain is counted. One that runs out of steps may have up to 50 meV left. The size correction (after Kumagai and Oba) uses a static permittivity of 14.0 to 18.8 by axis, from our DFT code's perturbation theory with r²SCAN. That functional gives this crystal a direct gap of only 0.51 eV, so the permittivity is a rough one, from a coarse k-mesh that avoids the points of high symmetry."], "caution": "Some of these results are doubtful; see the notes after them.", "structure": {"origin_choice": 2, "cell": {"a": 5.762, "c": 9.348}, "sites": [["Cu", "8c", 0, 0, 0], ["Hg", "4b", 0, 0.25, 0.625], ["O", "16f", 0.1367, 0.0211, 0.824]], "relaxed_in": "r²SCAN", "starting_structure": "a calculated one, made by putting other elements into a structure from the Materials Project or the Crystallography Open Database and relaxing it with the learned potential PET-OMat"}, "values": {"host_band_gap_eV": 2.23, "stable_charges": null, "transition_levels": null}, "ground_state": {"method": "r²SCAN", "program": "our DFT code", "energy_above_hull_meV_per_atom": 0, "magnetic_order": "none"}, "notes_on_the_results": {"notes": ["VASP then ran DD-RSH-CAM on two of the defect's structures and on the perfect cell, with the atoms held. Those are the states that were stable in r²SCAN or might become so, and the hybrid hasn't tested any other charge. The valence-band top is the perfect cell's highest level, moved by r²SCAN's step from its k-point to the true top, and the gap of 2.2 eV is DD-RSH-CAM's by our DFT code. These values leave out spin–orbit coupling, which narrows the ground state's gap by 0.02 eV. DD-RSH-CAM's share of exact exchange falls from 100% at short range to 9% at long range, which is the inverse of the crystal's electronic permittivity, and is half way between at 0.3 Å. In our tests DD-RSH-CAM gives Cu₂O its measured gap, but makes those of CuCl, CuBr and CuI 0.5 to 0.8 eV too wide.", "The defect seems to be neutral at every Fermi level, with no level found in the gap. No positive state was found to be stable in the gap. No negative state was found to be stable in the gap.", "Counting from the valence-band top, the study from r²SCAN's energies, in HSE06's gap of 1.6 eV, has (+1/0) not settled.", "At a charge of 0, with one unpaired electron, it has 1 O at 0.99 Å.", "At a charge of 0, DD-RSH-CAM leaves a force of 1.1 eV/Å, net of any in the perfect cell, on an atom, so that state might gain up to some tenths of an eV by relaxing.", "At a charge of 0 the host's own atoms have taken moments in the hybrid, which the runs without spin lack. That can make it far too stable, so these levels and energies can't be trusted.", "In our runs such a defect very seldom keeps an odd electron at every Fermi level, so another stable charge and its level may well have been missed. Only its likeliest places were calculated, so a lower one may have been missed. Only the nearest neighbours are listed, so longer bonds may be left out.", "The remaining notes are on the crystal's structure and ground state.", "Learned potentials relaxed some other structures of this formula and put them higher, and DFT didn't calculate them, so one may still be lower.", "In r²SCAN, a gap as narrow as this crystal's is often half the real one, or less."]}, "run_times": {"this_property": ["Our DFT code, r²SCAN DFPT permittivity and Born charges with their ground state (14 atoms, 245 k-points, further k-points of its own for the field's response): 26 s on 16 vCPUs (AMD EPYC).", "Our DFT code, RPA@r²SCAN dielectric matrix at one q-point with its ground state (14 atoms, 4 k-points, 647 empty bands, 150 eV screening cutoff): 15 s on 16 vCPUs (Intel Xeon).", "Our DFT code, DD-RSH-CAM single point (14 atoms, 5×5×5 k-mesh): 85 s on 16 vCPUs (Intel Xeon).", "Our DFT code, DD-RSH-CAM's screened stand-in single point with band energies (14 atoms, 5×5×5 k-mesh, bands at 1 k-point): 2.3 min on 16 vCPUs (Intel Xeon).", "Our DFT code, r²SCAN single point (14 atoms, 4×4×4 k-mesh): 6 s on 4 vCPUs (Intel Xeon).", "Our DFT code, HSE06 single point with band energies (14 atoms, 5×5×5 k-mesh, bands at 1 k-point): 1.8 min on 16 vCPUs (Intel Xeon).", "Our DFT code, r²SCAN single point with band energies (14 atoms, 5×5×5 k-mesh, bands at 4 k-points): 6 s on 4 vCPUs (Intel Xeon).", "Our DFT code, r²SCAN DFPT permittivity and Born charges with their ground state (14 atoms, 4×4×4 k-mesh): 4.7 min on 16 vCPUs (Intel Xeon).", "Our DFT code, r²SCAN DFPT Γ-point phonons with their ground state (14 atoms, 4×4×4 k-mesh): 16 min on 16 vCPUs (Intel Xeon).", "pydefect, finite-size charge corrections, 12 runs: 2 to 3 s each on 4 vCPUs, summing to 26 s.", "Its runs, timed or not, include those on the perfect crystal, and the semilocal search for the defect's structures."]}}